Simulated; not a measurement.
{"formula": "Cs3PrPm2S6", "space_group": "C2/m", "property": "relaxed structure and formation energy", "method": {"name": "r²SCAN+rVV10", "program": "our DFT code"}, "notes": ["A learned potential took the relaxation's first steps, and DFT finished it. No distortion of lower symmetry was looked for, except any that an order of spins or orbitals brings, so the crystal may be unstable against one.", "The hull is built from a list of measured and predicted phases of these elements, in the same method. Most of those were relaxed by a learned potential and then loosely by DFT, which in a few left the potential's cell as it was.", "The density takes Pm's mass number as 145.", "A label such as Cs1 counts that element's sites, in the structure's order.", "The formation energy is relative to bcc Cs, double hcp Pr, double hcp Pm and orthorhombic S₈.", "Our list of phases has no other structure of this formula, so none was compared.", "Pr and Pm are calculated as trivalent, with their 4f electrons held in the core, so those moments and levels are left out. Their PAW files are pslibrary's, regenerated with an added f projector that was set by agreement with VASP.", "Holding 4f in the core leaves false steps in formation energy from one lanthanide to the next. The energy above the hull mostly cancels these steps. A frozen 4f shell overstates the lanthanides' contraction. In our r²SCAN tests against measured cells, insulators' volumes were typically 2% too large with Pr or Nd and 1 to 2% too small with Dy to Tm, against 0.5% too large with Y, La or Lu.", "Promethium has no stable isotope, so this crystal is radioactive.", "The gap in r²SCAN+rVV10 is usually too narrow, but the 4f levels that are left out, above all Pr's and Tb's, can really lie inside a wide gap, and make the real one narrower still."], "values": {"formation_energy_eV_per_atom": -2.136, "energy_above_hull_meV_per_atom": 3, "band_gap_eV": 2.4, "gap_is_direct": false, "least_direct_gap_eV": 2.64, "density_g_per_cm3": 4.6, "volume_Å3_per_atom": 30.73, "magnetic_order_without_4f_moments": "none", "dimensions_of_bonding": 3, "is_polar": false, "nearest_neighbours_Å": {"Pm–S": 2.85, "Pr–S": 2.88, "Cs–S": 3.47}, "neighbours": {"Cs1": "6 S (2 at 3.47 and 4 at 3.50 Å)", "Cs2": "6 S (2 at 3.47 and 4 at 3.50 Å)", "Pr": "6 S at 2.88 Å [PrS₆ octahedron, angles 85 to 95°]", "Pm": "6 S at 2.85 Å [PmS₆ octahedron, angles 85 to 94°]", "S1": "2 Pm at 2.85 Å, 1 Pr at 2.88 Å and 3 Cs (1 at 3.47 and 2 at 3.50 Å)", "S2": "2 Pm at 2.85 Å, 1 Pr at 2.88 Å and 3 Cs (1 at 3.47 and 2 at 3.50 Å)"}, "lowest_mixture_of_other_formulas": [{"formula": "CsPmS2", "space_group": "P6_3/mmc", "share_of_atoms": 0.667, "formation_energy_eV_per_atom": -2.147, "structure_is_by_analogy": true}, {"formula": "CsPrS2", "space_group": "P6_3/mmc", "share_of_atoms": 0.333, "formation_energy_eV_per_atom": -2.123, "structure_is_from": "the Materials Project"}], "energy_above_that_mixture_meV_per_atom": 3}, "structure": {"cell": {"a": 7.27, "b": 12.591, "c": 8.414, "beta": 106.75}, "sites": [["Cs", "2a", 0, 0, 0], ["Cs", "4g", 0, 0.334, 0], ["Pr", "2d", 0, 0.5, 0.5], ["Pm", "4h", 0, 0.1667, 0.5], ["S", "4i", 0.2256, 0, 0.6882], ["S", "8j", 0.2314, 0.3314, 0.6884]], "relaxed_in": "r²SCAN+rVV10", "before_relaxation": {"source": "a calculated one from the Alexandria database", "space_group": "C2/m", "cell": {"a": 7.347, "b": 12.726, "c": 8.46, "beta": 106.83}, "sites": [["Cs", "2a", 0, 0, 0], ["Cs", "4g", 0, 0.3336, 0], ["Pr", "2d", 0, 0.5, 0.5], ["Pm", "4h", 0, 0.1667, 0.5], ["S", "4i", 0.2251, 0, 0.6861], ["S", "8j", 0.2305, 0.3315, 0.6863]]}}, "notes_on_the_results": {"notes": ["Through its 6 S, Pr shares edges with 6 Pm. Through its 6 S, Pm shares edges with 3 Pr and 3 Pm. That count leaves out Cs.", "No moments survive from a start with parallel spins.", "The band gap is indirect, from Γ to the zone-boundary point k = (0.5, 0.5, −0.5). The least direct gap lies at a point near k = (0.5, 0.39, −0.5). Here k is in the reciprocal axes of the conventional cell."], "on_the_method": {"known_error": "On compounds with a large volume per atom in our tests, it missed measured formation enthalpies by 0.06 eV per atom and volumes by 1.7% on average. Its competing phases and elements may have used any of our builds. Put on one zero, their energies agreed within 0.13 meV per atom in nine of ten, but about one magnetic run in fifty ended in another state."}}, "run_times": {"relaxation_and_ground_state": ["The learned potential PET-OMat, first guess at the structure, which DFT may not use (12 atoms): 9 s on 4 vCPUs (AMD EPYC).", "Our DFT code, r²SCAN+rVV10 single point (12 atoms, 30 k-points, spin-polarised): 24 s on 4 vCPUs (Intel Xeon).", "Our DFT code, r²SCAN+rVV10 single point (12 atoms, 100 k-points): 8 s on 16 vCPUs (Intel Xeon).", "Our DFT code, r²SCAN+rVV10 relaxation (12 atoms, 30 k-points, 4 steps): 7 s on 16 vCPUs (Intel Xeon).", "Our DFT code, r²SCAN+rVV10 single point with band energies, 3 runs (12 atoms, 24 k-points): from 11 s (bands at 77 k-points) to 11 s (bands at 51 k-points) on 16 vCPUs (Intel Xeon), summing to 33 s.", "Together these used 15 vCPU-minutes."]}}